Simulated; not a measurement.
{"formula": "Ba4Co6F19", "space_group": "C2", "property": "lattice thermal conductivity", "of": {"temperature_K": 600}, "method": {"name": "the phonons' Boltzmann equation with three-phonon, four-phonon and isotope scattering but none by spins, and wave-like tunnelling between branches, on forces from r²SCAN+U", "program": "The DFT code, phono3py 4.13 and FourPhonon 1.3, with our own scripts for the force constants", "known_error": "In our tests near 300 K, some in PBEsol, crystals that were too anharmonic for this method or had imaginary modes came out at 0.3 to 4 times the measured value."}, "notes": ["The crystal is taken as perfectly ordered, and any mixing of its elements on one kind of site, as in a solid solution, would usually lower the conductivity, and greatly if their masses differ widely.", "The forces are those of the ferrimagnetic state that was calculated, at 0 K. Heat that the spins carry is left out, and so is their scattering of phonons. That scattering would lower the lattice's part, above all where the spins are disordered. In our test at 300 K, MnF₂, MnO and MnTe, and NiO and Fe₂O₃ with a U, came out at 0.7 to 1.4 times their measured conductivities, but Cr₂O₃ at 3.4 times.", "An element's sites are numbered in the order in which the structure lists them.", "Wavevectors q are in the reciprocal axes of the conventional cell.", "The remaining notes are on the crystal's structure and ground state.", "In our tests on five chlorides and bromides, the gap in r²SCAN with a U was up to 1.5 eV too narrow. We have tested no fluoride, whose gap may be several eV too narrow.", "r²SCAN+U can choose the wrong magnetic order, or give one to a crystal that really has none.", "With a U, an order of the d orbitals can distort a crystal far more than it really does."], "caution": "Some of these results are doubtful; see the notes after them.", "structure": {"cell": {"a": 13.313, "b": 9.456, "c": 9.352, "beta": 134.47}, "sites": [["Ba", "4c", 0.1666, 0, 0.5], ["Ba", "4c", 0.1667, 0.3332, 0.8343], ["Co", "2a", 0, 0.0038, 0], ["Co", "2a", 0, 0.327, 0], ["Co", "4c", 0.0019, 0.6704, 0.1402], ["Co", "4c", 0.1579, 0.6666, 0.6569], ["F", "2b", 0, 0.1677, 0.5], ["F", "2b", 0, 0.5162, 0.5], ["F", "2b", 0, 0.817, 0.5], ["F", "4c", 0.0003, 0.1661, 0.1484], ["F", "4c", 0.0415, 0.453, 0.2088], ["F", "4c", 0.0468, 0.8844, 0.8754], ["F", "4c", 0.1662, 0.6283, 0.8764], ["F", "4c", 0.1691, 0.7097, 0.4565], ["F", "4c", 0.1758, 0.6591, 0.174], ["F", "4c", 0.2115, 0.3342, 0.171], ["F", "4c", 0.2119, 0.9976, 0.254]], "relaxed_in": "r²SCAN+U (U = 2.3 eV on Co)", "starting_structure": "a calculated one from the Alexandria database"}, "values": {"conductivity_W_per_m_K": null}, "ground_state": {"method": "r²SCAN+U", "program": "dft", "energy_above_hull_meV_per_atom": 48, "magnetic_order": "ferrimagnetic"}, "notes_on_the_results": {"notes": ["Those differ slightly, which adds to the error of any difference between the runs, and can by itself fail a check.", "The conductivity isn't settled, since in displacements as large as thermal motion's at 600 K the cubic forces are 35.8% of the harmonic ones, and we trust force constants of the lattice at rest only up to 30%. The fitted force constants give no imaginary phonon.", "Its phonons' widths are on average 8.9% of their frequencies, where we trust this perturbation theory only up to 8%. The solution itself came to 1.22 W/(m K), as a mean over directions. That and the figures below may be far off, and count as no values. In our tests, crystals that were too anharmonic mostly came out at 0.4 to 0.9 times their measured conductivities, but CuI at 4 times. The force constants were fitted to the forces in 142 randomly displaced supercells, with Born charges found by perturbation theory with PBEsol+U, on the crystal as relaxed in that, with a U of 3.32 eV on Co.", "By direction, the solution came to 1.28 W/(m K) along a, 1.11 along b and 1.27 along c.", "The heat capacity is 2.77 MJ/(m³ K). In displacements as large as classical thermal motion's, the cubic forces are 36% of the harmonic ones. The strongest bonds set that figure, which says little of a loosely held atom. Over all the modes, most of which carry little heat, the phonons' widths are on average 8.9% of their frequencies. Four-phonon collisions make 9% of the scattering of those that carry the heat.", "Half of the heat is carried by phonons below 44 cm⁻¹, and nine tenths below 92, in a spectrum that reaches 462. Half is carried by free paths of over 8.6 nm, in modes that hold 0.52% of the heat capacity. Half is carried by phonons that are faster than 2.2 km/s, and half by those that live longer than 3.3 ps. These medians follow whichever modes still carry the heat, so more scattering can raise them.", "By frequency, in steps of 20 cm⁻¹ from zero, the shares of the heat are 6, 39, 32, 10, 5, 2, 1 and 1%, with 5% above 160. By branch, counted from the lowest at each wavevector, the first 6 carry 26, 32, 23, 2, 1 and 1%, and the other 81 together 15%.", "These are the 8 modes with the largest shares of the heat on this mesh of 150 wavevectors, each with its number of equivalent wavevectors, its frequency, speed and lifetime, and their joint share: branch 3 at q = (1/3, 0, −1/5), ×2, 39 cm⁻¹, 4.4 km/s, 5.4 ps, 4.0%; branch 3 at q = (1/3, 1/5, −1/5), ×4, 49 cm⁻¹, 4.1 km/s, 3.2 ps, 3.4%; branch 2 at q = (1/3, 0, −1/5), ×2, 22 cm⁻¹, 2.4 km/s, 14 ps, 3.2%; branch 2 at q = (0, 0, 1/5), ×2, 25 cm⁻¹, 2.4 km/s, 12 ps, 3.0%; branch 2 at q = (1/3, 1/5, −1/5), ×4, 27 cm⁻¹, 2.4 km/s, 8.2 ps, 2.9%; branch 2 at q = (0, 1/5, 0), ×2, 17 cm⁻¹, 2.3 km/s, 18 ps, 2.9%; branch 1 at q = (0, 1/5, 0), ×2, 16 cm⁻¹, 2.3 km/s, 19 ps, 2.9%; branch 3 at q = (0, 0, 1/5), ×2, 46 cm⁻¹, 4.3 km/s, 3.3 ps, 2.8%. The modes nearest Γ also stand for the longer waves that the mesh misses, so their shares, and those of the lowest frequencies, depend on the mesh.", "It would be 5% higher without four-phonon scattering, the same with one isotope of each element, and the same by relaxation times. Tunnelling between modes gives 48% of it, or 0.59 W/(m K), which is left out of the shares of the heat above. Our own correction for the longest sound waves, which phono3py's mesh samples poorly, gives 11% of the conductivity. In grains of 100 nm, whose walls scatter every phonon, it is 1.14 W/(m K), or 93% as much. That includes 0.59 W/(m K) of tunnelling, which was calculated again with the walls' scattering added to the modes' widths. Of the heat in those grains, tunnelling aside, half is carried below 45 cm⁻¹ and nine tenths below 98, and the lowest three branches carry 78%. With tunnelling, the conductivity within such a grain is 1.19 W/(m K) along a, 1.03 along b and 1.18 along c. Tunnelling isn't calculated again for the mean values without four-phonon scattering and with one isotope of each element, but is held at 0.59 W/(m K).", "By the fitted force constants, the lowest optical mode at Γ is 75 cm⁻¹, with 43% of its kinetic energy on Ba (25% on Ba2 and 18% on Ba1), 31% on Co (17% on Co3) and 27% on F; and the lowest mode of the waves that double the cell, at q = (1/2, 1/2, 1/2), is 50 cm⁻¹, with 39% of its kinetic energy on Ba (20% on Ba2 and 19% on Ba1), 32% on Co (12% on Co4) and 29% on F. A mode can be low because its atoms are heavy, so these shares needn't show which atom is held most loosely.", "At 600 K its phonons are strongly damped. Heat then also shifts their frequencies, which is left out, and can change the value by a third or more.", "A separate calculation of its harmonic spectrum, by frozen waves, found no imaginary mode at its own wavevectors.", "The remaining notes are on the crystal's structure and ground state.", "The crystal's relaxation began in space group I23 with 29 atoms in the primitive cell, and didn't keep that symmetry.", "The lowest calculated mixture of competing phases rests on the fitted energy of Co, with which that metal's compounds are usually off by 0.1 eV for each of its atoms, and seldom by over 0.3. Alloys and other metal-rich compounds of Co are left out in r²SCAN+U, and one of them might lower the mixture."]}, "run_times": {"this_property": ["Drawing of randomly displaced supercells: 4 s on 4 vCPUs (AMD EPYC).", "r²SCAN+U single point, 137 runs (spin-polarised): from 32 s (87 atoms, 4 k-points) to 38 min (145 atoms, 12 k-points) on 16 vCPUs, summing to 18 h.", "r²SCAN+U single point, with its SCF unconverged, 9 runs (4 k-points, spin-polarised): from 12 min (116 atoms) to 53 min (145 atoms) on 16 vCPUs, summing to 4.4 h.", "r²SCAN+U single point, 9 runs (4 k-points, spin-polarised): from 48 min (116 atoms) to 3.4 h (145 atoms) on 32 vCPUs (Intel Xeon), summing to 16 h.", "PBEsol+U single point, 2 runs (29 atoms, 3×3×3 k-mesh, spin-polarised): 92 s to 1.7 min each on 4 vCPUs (Intel Xeon).", "PBEsol+U single point, 2 runs (29 atoms, spin-polarised): 1.7 min (128 k-points) and 1.8 min (105 k-points) on 16 vCPUs (Intel Xeon).", "PBEsol+U search for the lowest filling of the orbitals (29 atoms, 2×2×2 k-mesh, spin-polarised, light settings): 3.7 min on 4 vCPUs (Intel Xeon).", "PBEsol+U relaxation, 2 runs (29 atoms, spin-polarised): 27 s (3×3×3 k-mesh, 8 steps) and 62 s (45 k-points, 2 steps) on 16 vCPUs.", "PBEsol+U single point with band energies, 2 runs (29 atoms, 105 k-points, spin-polarised): 81 s (bands at 23 k-points) and 2.3 min (bands at 80 k-points) on 16 vCPUs (Intel Xeon).", "PBEsol+U DFPT permittivity and Born charges with their ground state (29 atoms, 4×4×4 k-mesh, 4×4×4 k-mesh for the field's response in a reduced basis, spin-polarised): 6.2 min on 32 vCPUs (AMD EPYC).", "phono3py and FourPhonon, phonon Boltzmann transport with three-phonon scattering and randomly sampled four-phonon processes, after a fit of force constants to given forces (29 atoms, 150 three-phonon q-points): 22 min on 32 vCPUs (AMD EPYC).", "Together these used 890 vCPU-hours."]}}